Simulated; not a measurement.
{"formula": "Sr2BiGaO5", "space_group": "Cmc2_1", "property": "electric field gradients and quadrupole couplings", "method": {"name": "r²SCAN", "program": "dft", "known_error": "In our tests on 74 crystals, 83 quadrupole couplings of various elements lay typically 10% from the measured ones, and within 25% four times in five, though small ones can be far off."}, "notes": ["The gradients are for atoms at rest. Vzz is the tensor's principal value of largest size. A coupling is the size of eQVzz/h, for the isotope's tabulated quadrupole moment Q (Stone, IAEA, INDC(NDS)-0833, 2021, and for Bi arXiv:2503.19488). A site's number counts its element's sites in the structure's order. The gradients are calculated with harder PAW data than usual, which can change the gradients at elements other than Bi by about a tenth.", "Spin–orbit coupling is left out, which can move the gradients at and beside Bi. In our tests it moved some heavy elements' by next to nothing, and Bi's in Bi₂Se₃ by over half.", "The remaining notes are on the crystal's structure and ground state.", "With spin–orbit coupling a gap in r²SCAN is usually too narrow, so it needn't be nearer the real one than the gap without."], "structure": {"cell": {"a": 3.373, "b": 16.669, "c": 9.763}, "sites": [["Sr", "4a", 0, 0.0988, 0], ["Sr", "4a", 0, 0.1102, 0.3818], ["Bi", "4a", 0, 0.2252, 0.6716], ["Ga", "4a", 0, 0.4487, 0.2302], ["O", "4a", 0, 0.0391, 0.6419], ["O", "4a", 0, 0.293, 0.0156], ["O", "4a", 0, 0.3473, 0.3149], ["O", "4a", 0, 0.356, 0.6802], ["O", "4a", 0, 0.4957, 0.8923]], "relaxed_in": "r²SCAN", "starting_structure": "a calculated one from the Alexandria database"}, "values": {"sites": {"Sr1": {"Vzz_1e21_V_per_m2": 2.83, "asymmetry": 0.63, "isotope": "87Sr", "quadrupole_coupling_size_MHz": 20.8, "highest_NQR_line_MHz": 3.36}, "Sr2": {"Vzz_1e21_V_per_m2": 4.36, "asymmetry": 0.76, "isotope": "87Sr", "quadrupole_coupling_size_MHz": 32.1, "highest_NQR_line_MHz": 5.09}, "Bi": {"Vzz_1e21_V_per_m2": -13.9, "asymmetry": 0.4, "Vzz_axis": "towards a neighbouring O", "isotope": "209Bi", "quadrupole_coupling_size_MHz": 142, "highest_NQR_line_MHz": 23.3}, "Ga": {"Vzz_1e21_V_per_m2": 2.92, "asymmetry": 0.22, "isotope": "69Ga", "quadrupole_coupling_size_MHz": 12.1, "highest_NQR_line_MHz": 6.09}, "O1": {"Vzz_1e21_V_per_m2": 9.43, "asymmetry": 0.12, "isotope": "17O", "quadrupole_coupling_size_MHz": 5.83, "highest_NQR_line_MHz": 1.75}, "O2": {"Vzz_1e21_V_per_m2": -4.44, "asymmetry": 0.79, "isotope": "17O", "quadrupole_coupling_size_MHz": 2.75, "highest_NQR_line_MHz": 0.752}, "O3": {"Vzz_1e21_V_per_m2": 4.64, "asymmetry": 0.04, "isotope": "17O", "quadrupole_coupling_size_MHz": 2.87, "highest_NQR_line_MHz": 0.861}, "O4": {"Vzz_1e21_V_per_m2": 4.33, "asymmetry": 0.01, "isotope": "17O", "quadrupole_coupling_size_MHz": 2.68, "highest_NQR_line_MHz": 0.804}, "O5": {"Vzz_1e21_V_per_m2": 6.23, "asymmetry": 0.07, "isotope": "17O", "quadrupole_coupling_size_MHz": 3.86, "highest_NQR_line_MHz": 1.16}}}, "ground_state": {"method": "r²SCAN", "program": "dft", "energy_above_hull_meV_per_atom": 105, "magnetic_order": "none"}, "notes_on_the_results": {"notes": ["By Löwdin's projections, Bi's p orbital along the axis of Vzz holds 0.56 electrons, and the two across it 0.56 each on average. These counts move charge from anions to cations, so they compare only between sites with like neighbours, and to about 0.03 electron. In our tests an imbalance of under 0.2 electron followed the gradient poorly.", "The remaining notes are on the crystal's structure and ground state.", "Without spin–orbit coupling, a wide gap in r²SCAN of an oxide of Bi is typically within about 10% of the measured edge of absorption."]}, "run_times": {"this_property": ["r²SCAN single point with electric field gradients (18 atoms, 160 k-points, 800 eV cutoff): 96 s on 4 vCPUs (AMD EPYC).", "r²SCAN single point (18 atoms, 160 k-points): 56 s on 4 vCPUs (AMD EPYC).", "Together these used 10 vCPU-minutes."]}}